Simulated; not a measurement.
{"fragment": "CH3CHI", "formula": "C2H4I", "covered_by": "C6H6*, 3 in the cell, or 1.7 a nm²", "abbreviations": {"C6H6": "benzene, C6H6"}, "face": "Mo(110)", "about": "Part of a network of reactions for the thermal atomic layer deposition of Mo on itself. The slab was cut from the crystal at rev-vdW-DF2's lattice (a = 3.149 Å), and is 6.7 Å thick, with its lowest 50% of atoms held. In rev-vdW-DF2's tests of this slab with Cl, CO and an adatom, a finer k-mesh than the energies' moved an energy of adsorption by up to 0.03 eV (1.5%), a wider cell (where the site was the same) by 0.02 eV (0.8%), and more held layers by 0.02 eV (0.9%), where the percentages are of those energies' mean size. ", "method": "Plane-wave PAW DFT in our DFT code. rev-vdW-DF2 made the structures and vibrations, from starts that learned potentials proposed, and r²SCAN+rVV10, optB88-vdW and RPBE are single points on those structures. optB88-vdW is close kin to rev-vdW-DF2, so their agreement shows little. RPBE has no dispersion, so it binds large fragments too weakly, to the slab and to each other. A star marks what is adsorbed. Energies are electronic, with no zero-point energy unless they say so. PET-MAD ran with D3 dispersion. The layer's copies are spectators, and whatever the equation names is added to them. Every structure has that same count, which stay whole on the slab but are arranged anew, and its energy is taken against the layer alone, as its own search arranged it, which needn't be the lowest way. What is added can squeeze the spectators into the rest of a small cell, which can cost more than on a wide face at this coverage. Only a metal atom that is added, bare or in a complex, may bond to spectators, and not if one of its ligands is their like. Any other bond to one counts as another species, and so as another step. Whether such a layer would form, or last at a process's temperature, isn't tested here.", "the_layer_alone_in_rev-vdW-DF2": {"copies_by_their_bonds": {"C to 1 Mo (×3); C to 2 Mo (×2); C to 3 Mo": 3}}, "known_errors": ["Against 9 binding energies of H, O and small molecules on Ru, Rh and Ir, derived from measurements, the mean absolute error was 0.33 eV (29% of the mean size) in rev-vdW-DF2, 0.49 (43%) in r²SCAN+rVV10, 0.33 (29%) in optB88-vdW and 0.29 (25%) in RPBE. In rev-vdW-DF2, all of them were too strong. RPBE's error is mostly that of NH₃ and two alkanes, which it binds too weakly or not at all. In rev-vdW-DF2, 7 differences between them of over 0.2 eV (0.61 on average) were 25% off, and 100% had the right sign. So rev-vdW-DF2 missed our pass mark (0.2 eV and 25%, with differences under 50% off and 85% right in sign). Trends between faces are barely tested. No measured case had a halogen, a precursor or a large ligand, or was on Mo or a compound.", "That check is of clean faces. Among spectators only two values were checked, water's binding among O on Ru and CO's barrier to burning among O on Rh (with 0.44 of a layer, against the measured 0.5), and the mean absolute error was 0.18 eV (20% of the mean size) in rev-vdW-DF2, 0.33 (37%) in r²SCAN+rVV10, 0.18 (21%) in optB88-vdW and 0.27 (30%) in RPBE. These are too few for a pass.", "A lower arrangement may exist. A fragment that is no step's reactant has seldom had such a start.", "Of 161 random states and tops on covered faces, a search twice as long from another seed found one lower by over 0.1 eV for 29 (18%), by 1.12 eV at most, and only a higher one for 25. It found one for 1 of the 2 that had none.", "In 14 random cases with no spin in the narrower cells, VASP's r²SCAN+rVV10 gave the saddles' heights over their two ends within 0.008 eV of this program's on average (1.0% of their mean size), and 0.04 eV at worst."], "outcome": "The learned potential PET-MAD found no minimum in which it and the layer both stay whole, with no bond between them that would count here as another species. So DFT didn't run it, which doesn't show that it can't bind.", "its_starts": "it broke up (50 starts); a spectator broke up (6 starts)", "run_times": ["a search for a fragment's layers with the learned potential PET-MAD (172 atoms): 2,164 s on 16 vCPUs (Intel Xeon).", "anneals by molecular dynamics, and relaxations with a learned potential, and not DFT (136 atoms): 90 s on one shared H100.", "relaxations with a learned potential, and not DFT (136 atoms): 2 s on one shared H100.", "rev-vdW-DF2 relaxation of a slab in our DFT code, 4 runs (136 atoms): 226 to 452 s each on 16 vCPUs (AMD EPYC).", "rev-vdW-DF2 single point on a slab in our DFT code, with a search for lower electronic states (136 atoms): 576 s on 16 vCPUs (AMD EPYC).", "a search for a fragment's poses with the learned potential PET-MAD (107 atoms): 420 s on 16 vCPUs (AMD EPYC).", "a search for a fragment's poses among spectators with the learned potential PET-MAD (143 atoms): 578 s on 16 vCPUs (Intel Xeon)."]}